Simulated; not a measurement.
{"formula": "ScMgZrIn", "space_group": "Pmmm", "property": "electric field gradients and quadrupole couplings", "method": {"name": "r²SCAN", "program": "dft", "known_error": "In our tests on 74 crystals, none a known magnet or with a U, 83 quadrupole couplings lay typically 10% from the measured ones, but small ones can be far off, and in four salts with nearly degenerate d orbitals Fe's Mössbauer splittings were mostly 1.6 to 3 times too large."}, "notes": ["The gradients are for atoms at rest. Vzz is the tensor's principal value of largest size. A coupling is the size of eQVzz/h, for the isotope's tabulated quadrupole moment Q (Stone, IAEA, INDC(NDS)-0833, 2021).", "Spin–orbit coupling is left out, which can move the gradients at and beside In. In our tests it moved some heavy elements' by next to nothing, and Bi's in Bi₂Se₃ by over half.", "The gradients are those of the magnetic state, whose order, uneven filling of the orbitals or slight distortion can give a site a gradient or an asymmetry that the structure's symmetry forbids. Where it makes a site's atoms differ, the largest is given. An NQR line leaves out the hyperfine field of that order, which would split it.", "The remaining notes are on the crystal's structure and ground state.", "r²SCAN can give a metal moments that are too large, or that the real one lacks, and can choose the wrong order."], "caution": "Some of these results are doubtful; see the notes after them.", "structure": {"cell": {"a": 4.417, "b": 4.452, "c": 4.519}, "sites": [["Sc", "1a", 0, 0, 0], ["Mg", "1f", 0.5, 0.5, 0], ["Zr", "1g", 0, 0.5, 0.5], ["In", "1d", 0.5, 0, 0.5]], "relaxed_in": "r²SCAN", "starting_structure": "a calculated one from the Alexandria database"}, "values": {"sites": {"Sc": {"Vzz_1e21_V_per_m2": 2.3, "asymmetry": 0.55, "isotope": "45Sc", "quadrupole_coupling_size_MHz": 12.2, "highest_NQR_line_MHz": 2.53}, "Mg": {"Vzz_1e21_V_per_m2": -1.49, "asymmetry": 0.56, "isotope": "25Mg", "quadrupole_coupling_size_MHz": 7.15, "highest_NQR_line_MHz": 2.03}, "Zr": {"Vzz_1e21_V_per_m2": 2.05, "asymmetry": 0.68, "isotope": "91Zr", "quadrupole_coupling_size_MHz": 8.71, "highest_NQR_line_MHz": 2.43}, "In": {"Vzz_1e21_V_per_m2": -7.3, "asymmetry": 0.68, "Vzz_axis": "along a", "isotope": "115In", "quadrupole_coupling_size_MHz": 136, "highest_NQR_line_MHz": 21.9}}}, "ground_state": {"method": "r²SCAN", "program": "dft", "energy_above_hull_meV_per_atom": 19, "magnetic_order": "antiferromagnetic", "kind_of_order_is_decided_in_this_method": false}, "notes_on_the_results": {"notes": ["By Löwdin's projections, In's p orbital along the axis of Vzz holds 1.01 electrons, and the two across it 1.02 each on average. These counts move charge from anions to cations, so they compare only between sites with like neighbours, and to about 0.03 electron. In our tests an imbalance of under 0.2 electron followed the gradient poorly.", "At Sc, Mg and Zr, a coarser mesh of k-points may change the gradient by up to a quarter, or by 0.04 × 10²¹ V/m² where it is small.", "The remaining notes are on the crystal's structure and ground state.", "The magnetic order is undecided, since the lowest states are too close to rank with confidence."]}, "run_times": {"this_property": ["r²SCAN single point with electric field gradients, 2 runs (8 atoms, spin-polarised): 30 s (1,000 k-points) and 68 s (2,250 k-points) on 16 vCPUs (AMD EPYC).", "r²SCAN single point (8 atoms, 1,210 k-points, spin-polarised): 33 s on 16 vCPUs (AMD EPYC).", "Together these used 35 vCPU-minutes."]}}